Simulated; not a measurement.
{"formula": "SrNiSiN", "space_group": "P4/nmm", "property": "optical response and colour of a metal", "method": {"name": "r²SCAN", "program": "dft", "known_error": "In our tests on 21 metals, its reflectance near 633 nm missed the measured one by 4 percentage points in the median, but by 19 to 28 in copper, TiN and AuAl₂, and in an earlier test by 38 in VN."}, "notes": ["The spectrum is that of independent particles, without local fields or spin–orbit coupling. The free electrons' damping isn't calculated, but taken as 0.1 eV. The transitions between bands are smeared by 0.1 eV, and their lifetimes, which would smooth peaks and dips, are left out.", "A reflectance is a flat surface's at normal incidence, and the colour is that of its mirror reflection in daylight. They and ε are means over polarisations. The film is free-standing and has that mean ε, and the sunlight is AM1.5G. The sphere is far smaller than the wavelength, and a value for a range is a mean over photon energy.", "The lowest plasmon is taken as the first energy at which ε₁ rises through zero with an ε₂ under 2, or under 5 if that zero is sharp. The strongest peak of energy loss can lie far higher. Over 8 eV ε₁ often grazes zero, so the plasmon can be many eV wide, and another zero could have counted. Its energy hasn't been tested against measurement."], "structure": {"origin_choice": 2, "cell": {"a": 3.77, "c": 8.712}, "sites": [["Sr", "2c", 0.25, 0.25, 0.3529], ["Ni", "2a", 0.75, 0.25, 0], ["Si", "2c", 0.25, 0.25, 0.847], ["N", "2c", 0.25, 0.25, 0.6532]], "relaxed_in": "r²SCAN", "starting_structure": "a calculated one from the Alexandria database"}, "values": {"unscreened_plasma_energy_of_free_electrons_eV": 3.0, "least_unscreened_plasma_energy_over_polarisations_eV": 1.86, "polarisation_of_plasmon_and_onset": "across c", "lowest_plasmon_eV": 15.01, "interband_onset_eV": null, "reflectance_percent": {"450 nm": 26, "550 nm": 35, "633 nm": 35, "650 nm": 36}, "permittivity_at_633_nm": {"ε1": 4.8, "ε2": 6.5}, "interband_ε2": {"0.5 eV": 39, "0.75 eV": 15, "1 eV": 7.9, "1.25 eV": 7.4, "1.5 eV": 6.7, "2 eV": 6.7, "3 eV": 6.1, "5 eV": 4.3}, "colour_CIELAB": {"L*": 65, "a*": -2, "b*": 11, "C*": 11}, "sunlight_absorbed_by_an_opaque_piece_percent": 60, "daylight_through_a_10_nm_film_percent": 49, "width_of_hyperbolic_range_eV": 0.0, "absorption_of_a_small_sphere_in_water_um2_per_um3": {"400 to 700 nm": 22, "700 to 1350 nm": 10}, "mean_interband_ε2_from_800_to_2500_nm": 12}, "ground_state": {"method": "r²SCAN", "program": "dft", "energy_above_hull_meV_per_atom": 42, "magnetic_order": "none"}, "notes_on_the_results": {"notes": ["The free electrons' plasma energy is 3.00 eV (3.4 across c and 1.9 along c). The plasmon is given for light polarised across c, where the crystal conducts best. That polarisation's ε₁ first rises through zero at 1.94 eV, but with an ε₂ of 6.4 that is too damped to count as a plasmon. The lowest zero that is sharp, or has little loss, is the plasmon at 15.01 eV. By axis, the lowest plasmons are: none under 8 eV (a zero at 1.94 eV is too damped) across c and 0.96 eV (a zero at 0.28 eV is too damped) along c.", "Up to 8 eV, the mean ε₂ of the transitions between bands has local peaks of 42 at 0.4 eV, 7.9 at 2.2 eV, 6.6 at 3.8 eV and 5.6 at 5.3 eV. For light polarised across c, the ε₂ of the transitions between bands is already over 1 at 0.3 eV, the lowest energy that is looked at, so no onset is given. A clear window, in which it stays under 1 just above the plasmon, is looked for only where the plasmon lies under 5 eV.", "At 633 nm, depending on the polarisation, it reflects 34% across c and 36% along c, a contrast of 2 points.", "Between 0.5 and 5 eV, a small sphere of it in water absorbs with its most prominent peak at 4.56 eV, where its cross-section for each volume is 48 μm² per μm³ and ε is 1.1 + 3.9i for the polarisation that absorbs most. The sphere's plasmon needs ε₁ near −3.5 and a small ε₂.", "From 0.97 eV to 1.93 eV, ε₁ is negative for one polarisation and positive for another, and that is the widest of several such stretches. But to count as hyperbolic it has to be larger in size than ε₂ in both, and no such range is 0.05 eV wide. Within that stretch it comes nearest at 1.01 eV, where ε is −7.4 + 12i across c and 1.2 + 1.9i along c."]}, "run_times": {"this_property": ["r²SCAN single point with independent-particle optics (8 atoms, 486 k-points, 96 bands, k·p interpolation between the k-points): 62 s on 4 vCPUs (AMD EPYC)."]}}